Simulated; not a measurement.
{"formula": "C11H12ClF3N2O2RuS", "space_group": "P-1", "property": "band gap", "method": {"name": "HSE06, without phonons or spin–orbit coupling, but for the values that name the coupling", "program": "dft", "known_error": "In our tests on crystals of molecules or rare-gas atoms, HSE06's gap was 2 to 4.6 eV narrower than our G₀W₀'s and 3.8 narrower than one measured band gap, though 0.3 above one edge of absorption."}, "notes": ["If this gap lies between the filled and the empty d levels of Ru, excitations within that shell can absorb light far below it.", "Coordinates of k are in the reciprocal axes of the conventional cell."], "values": {"band_gap_eV": 4.06, "gap_type": "indirect", "valence_top_at": "Γ", "conduction_bottom_at": "zone-boundary point k = (0.5, 0.5, 0.5)", "least_direct_gap_eV": 4.13, "least_direct_gap_at": "zone-boundary point k = (0, 0.5, 0.5)", "band_gap_with_spin_orbit_eV": 4.06}, "structure": {"cell": {"a": 6.869, "b": 8.079, "c": 13.763, "alpha": 76.89, "beta": 83.25, "gamma": 70.76}, "sites": [["N", "2i", 0.1562, 0.3554, 0.1987], ["N", "2i", 0.3511, 0.382, 0.3783], ["H", "2i", 0.0596, 0.3659, 0.0549], ["H", "2i", 0.043, 0.6953, 0.4639], ["H", "2i", 0.1959, 0.5625, 0.565], ["H", "2i", 0.1352, 0.1529, 0.1338], ["H", "2i", 0.1954, 0.7266, 0.7011], ["H", "2i", 0.215, 1.0123, 0.5919], ["H", "2i", 0.2843, 0.7215, 0.4727], ["H", "2i", 0.3496, 0.6175, 0.8668], ["H", "2i", 0.4009, 0.1886, 0.6502], ["H", "2i", 0.4121, 0.1573, 0.0075], ["H", "2i", 0.4162, 0.3667, 0.0225], ["H", "2i", 0.4435, 0.9145, 0.1844], ["Ru", "2i", 0.4152, 0.199, 0.2895], ["C", "2i", 0.1352, 0.7091, 0.1419], ["C", "2i", 0.1714, 0.2785, 0.1092], ["C", "2i", 0.2014, 0.6234, 0.4857], ["C", "2i", 0.2624, 0.8096, 0.7291], ["C", "2i", 0.2908, 0.4886, 0.4269], ["C", "2i", 0.2724, 0.9729, 0.6665], ["C", "2i", 0.3503, 0.7473, 0.8237], ["C", "2i", 0.3764, 0.072, 0.6999], ["C", "2i", 0.3913, 0.2417, 0.0621], ["C", "2i", 0.4607, 0.8463, 0.8552], ["C", "2i", 0.4669, 0.0126, 0.7945], ["O", "2i", 0.0505, 0.4229, 0.6994], ["O", "2i", 0.1687, 0.4076, 0.8657], ["S", "2i", 0.0016, 0.4551, 0.7995], ["Cl", "2i", 0.1789, 0.0761, 0.4006], ["F", "2i", -0.0143, 0.1219, 0.8616], ["F", "2i", 0.1978, 0.69, 0.0475], ["F", "2i", 0.3029, 0.6834, 0.1912]], "relaxed_in": "r²SCAN+rVV10", "starting_structure": "a measured one from the Crystallography Open Database"}, "ground_state": {"method": "r²SCAN+rVV10", "program": "dft", "energy_above_hull_meV_per_atom": 358, "band_gap_eV": 2.84, "magnetic_order": "none"}, "notes_on_the_results": {"notes": ["Spin–orbit coupling doesn't change the gap in r²SCAN on this structure, and so is taken not to change HSE06's."]}, "run_times": {"this_property": ["HSE06 single point with band energies (66 atoms, 18 k-points, bands at 7 k-points): 48 s on 32 vCPUs (Intel Xeon).", "r²SCAN single point, 2 runs (66 atoms): 7 s (18 k-points) and 25 s (72 k-points) on 16 vCPUs (AMD EPYC).", "r²SCAN single point with band energies, 3 runs (66 atoms, 18 k-points): from 9 s (bands at 15 k-points) to 28 s (bands at 95 k-points) on 16 vCPUs (AMD EPYC), summing to 61 s.", "r²SCAN+SOC single point with band energies (66 atoms, 18 k-points, with a search for the band edges over many further k-points): 43 s on 16 vCPUs (AMD EPYC).", "Together these used 62 vCPU-minutes.", "Of these, the runs added for a study of the band edges with spin–orbit coupling (methods run: r²SCAN, r²SCAN+SOC) used 36 vCPU-minutes.", "A calculation may also rest on runs that weren't added for it."]}}